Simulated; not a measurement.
{"formula": "Cu(O2)F", "space_group": "Pmn2_1", "property": "altermagnetism and spin splitting", "method": {"name": "r²SCAN", "program": "dft", "known_error": "Its classing of a given order agreed with a second analysis for all 137 antiferromagnets in our tests, and r²SCAN overstated the largest splitting by 40% in the one metal that we set against photoemission (Yang et al., arXiv:2405.12575)."}, "notes": ["The remaining notes are on the crystal's structure and ground state.", "r²SCAN can choose the wrong magnetic order, or give one to a crystal that really has none."], "caution": "The crystal's structure or ground state is in some doubt; see the notes after the results.", "values": {"is_altermagnet": true, "largest_spin_moment_within_a_sphere_μB": 0.51, "wave_type": "d", "mean_splitting_in_the_top_1_eV_of_filled_states_eV": 0.069, "mean_splitting_in_the_bottom_1_eV_of_empty_states_eV": 0.049, "largest_splitting_in_those_filled_states_eV": 0.537, "is_clearly_below_other_sorts_of_order": true, "best_other_order_less_best_altermagnet_meV_per_magnetic_atom": 3.8}, "structure": {"cell": {"a": 3.094, "b": 5.77, "c": 4.612}, "sites": [["Cu", "2a", 0, 0.206, 0], ["O", "2a", 0, 0.3977, 0.3384], ["O", "2a", 0, 0.622, 0.3078], ["F", "2a", 0, 0.9854, 0.6762]], "relaxed_in": "r²SCAN", "starting_structure": "a calculated one from the Alexandria database"}, "ground_state": {"method": "r²SCAN", "program": "dft", "energy_above_hull_meV_per_atom": 138, "magnetic_order": "antiferromagnetic"}, "notes_on_the_results": {"notes": ["In the calculated order, spins are parallel out to 3.09 Å, and opposed in all of the Cu–Cu pairs at 3.65 Å and in all at 4.38 Å. The real crystal's pattern can be another.", "It is an altermagnet, of d-wave type. No translation or inversion takes one spin's atoms to the other's, but a twofold screw rotation does. So the two spins' bands are split, with a sign that changes across two surfaces through Γ. Of the orders that were searched, the best that isn't an altermagnet lies 3.8 meV per Cu higher. That compares the best order of each sort on the structure and k-points of the search's rougher runs, and so leaves out what each gains by relaxing. An order that alternates from cell to cell is no altermagnet. For each of the 7 distinct ways to double the cell, the one that is most like this order was also run, with no atom moved from this order's own relaxed structure. The lowest of those, which alternates across the (110) planes, lies 45 meV per Cu higher. The energy that is given for the best other order counts the lowest of the doubled cells too.", "The splittings leave out spin–orbit coupling, and are between each band and the same band of the other spin at its k-point. A mean splitting is over a mesh of 1,009 k-points that is skewed to keep off the planes where symmetry allows no splitting. The largest splitting found in the top 1 eV of the filled states is 0.54 eV, between −0.92 and −0.38 eV from the valence top, at a point near k = (0.5, 0.29, 0.25). Bands are paired in order of energy, which understates a splitting where they cross. Here k is in the reciprocal axes of the conventional cell.", "The remaining notes are on the crystal's structure and ground state.", "Without a U, the gap in r²SCAN of a compound with moments on an open d shell can be several times too narrow."]}, "run_times": {"this_property": ["r²SCAN single point with band energies (8 atoms, 432 k-points, bands at 504 k-points, spin-polarised): 28 s on 16 vCPUs (Intel Xeon).", "r²SCAN single point, 3 runs (spin-polarised): from 30 s (8 atoms, 256 k-points) to 49 s (16 atoms, 128 k-points) on 4 vCPUs (Intel Xeon), summing to 1.9 min.", "r²SCAN single point, 10 runs (16 atoms, 128 k-points, spin-polarised): 13 to 51 s each on 16 vCPUs (Intel Xeon), summing to 4.0 min.", "Together these used 79 vCPU-minutes."]}}